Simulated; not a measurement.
{"what": "The least recoil energy that knocks HfCl off a surface, as in sputtering and in the ion step of plasma atomic layer etching", "surface": "amorphous HfO₂ with 6.7 OH per nm², then modified (OH replaced by Cl: 4 in the cell, or 3.3 per nm²)", "kick": "It's given to the group HfCl, led by its Hf, along the outward normal. All its atoms get the same velocity, whereas a real collision usually hits one. Of a recoil of the Hf alone, only 83% would be the motion of the group as a whole, so its threshold could be quite different.", "series": "Other records change the material, its ending, the modifier, its coverage, the kicked atoms or the angle.", "method": "Born–Oppenheimer molecular dynamics in plane-wave PAW DFT, with r²SCAN in VASP, a cutoff of 400 eV and no dipole correction. It has Γ alone, Gaussian smearing of 0.08 eV, whose free energy it follows, and the PAW files Cl, H, Hf_pv and O.", "search": "The kicked atoms are given one common velocity, and the rest start still, at 0 K. Velocity Verlet moves them on VASP's forces, with no thermostat and a time step that keeps each move under about 0.1 Å. As bonds stretch, the electrons are solved again from spin-polarised starts, and a lower state is taken. A trial near the threshold then goes back to about where that state became the lower. The energy that it still gains is added to the outward motion of the kicked atoms and their ligands. A trial ends once the leading atom has turned back, or has come clear, with whatever it carries, by 2.5 Å more than the covalent radii's sum and at least 4 Å, or by 0.8 Å less once it's over the whole slab and pulled by under 0.2 eV/Å. One that does neither in 1.6 ps or 700 steps, or that nears the slab's next image, counts as not leaving. One that is clear counts as leaving if it has energy to spare. That is its kinetic energy along the normal, less the binding that remains and the numerical drift of the total energy, of which a hot molecule, or one with atoms that weren't kicked, is charged only its rise's share. The binding comes from the slab and the fragment calculated apart, each neutral and as it stands. Kicks are tried until one that takes it off and one that doesn't lie within 6%. That assumes that a stronger kick never does less, which can fail where the atom runs into others or can take them with it. Where that seemed likely, a weaker kick was tried too.", "limits": "This is one site and one direction, and counts only the first flight. What leaves is taken to be neutral, and the electrons stay in their lowest state that was found. Their total spin is free to change, which a real flight may be too quick for, and would then cost more. There are no vibrations, which would spread the threshold, and no spin–orbit coupling, which would lower it for a heavy open-shell atom. It isn't the ion energy at which sputtering begins, since an ion passes on only part of its energy, and that has to be turned outwards.", "check_against_measurements": "Three thresholds in r²SCAN were checked against electron-beam damage. A threshold's largest part is the energy to free an atom, which was checked by 24 elements' cohesive energies, without zero-point or spin–orbit terms. In r²SCAN those are a mean of 0.36 eV (6%) off, and the differences between elements 0.51 eV (25%), of which 94% have the right sign. The three thresholds meet the marks that were set beforehand, and those differences miss theirs, of 20%. Neither check has a surface of this sort, so it's unchecked.", "slab": "Hf₂₈Cl₄H₁₀O₅₉, over 119 Å². The slab was cut from a glass that the learned potential PET-MAD-S 1.6 quenched from the melt, and that r²SCAN+rVV10 relaxed to zero stress. Its lower part is held, and carries three split water molecules. That potential placed the water, and annealed the slab, and r²SCAN+rVV10 then chose among several forms. Of the surface before its modification: This is one patch of 1.2 nm² of one glass, whose sites differ from each other and from other patches'. The modified layer is the lowest, in r²SCAN+rVV10 in our DFT code, of those that learned potentials proposed after 5,246 trial structures. A plasma leaves a layer that is less ordered, and often thicker. Its lattice is r²SCAN+rVV10's, from our DFT code. Its free atoms were relaxed in r²SCAN in VASP, to a largest force of 0.04 eV/Å.", "threshold_in_r²SCAN": {"eV": 17.5, "between_eV": [16.81, 17.73], "found": "where the spare energy vanishes, by interpolation", "the_Hf_leaves_just_above_it_as": "HfClO(OH)₂"}, "the_kicked_atoms": {"about": "In r²SCAN, before the kick. Bonds are judged by distance, up to 1.25 times the covalent radii's sum, but none is counted between a compound's cations, and only one for an H on a non-metal. Bader's charges scatter by about 0.1 e between like atoms.", "kicked_mass_Da": 213.9, "depth_of_the_Hf_under_the_highest_atom_Å": 2.4, "bonds_to_the_rest_Å": {"Hf–O": [1.95, 2.01, 2.11, 2.21, 2.37]}, "bonds_within_the_group_Å": {"Hf–Cl": [2.41]}, "Bader_charges_e": {"the_kicked_Hf": 2.59, "the_whole_group": 1.9, "mean_of_the_atoms_that_hold_it": {"O": -1.32}}, "the_slab's_gap_on_these_k_points_eV": 4.26}, "frozen_removal_energy": {"about": "The energy to take the kicked atoms far away with every atom frozen, theirs and the slab's, as single points on the r²SCAN structure. The slab and the free atoms are each neutral, and each the lowest that a few starting spins led to. The other methods start from r²SCAN's electronic states, and only rVV10 has long-range dispersion. Nothing relaxes, so it's more than a desorption energy.", "eV": {"r²SCAN": 20.26, "r²SCAN+rVV10": 20.58, "PBEsol": 20.06, "RPBE": 18.05, "HSE06": 20.26}, "the_methods": "agree that it costs energy", "spread_eV": 2.54, "spread_%_of_r²SCAN's": 12.5, "moments_in_r²SCAN_μB": {"free HfCl": 1, "the slab that is left": 3.0}}, "trials_in_r²SCAN": [{"kick_eV": 16.81, "outcome": "HfClO(OH)₂ comes clear, but would fall back", "after_fs": 309, "steps_calculated": 230, "highest_rise_of_the_group's_centre_Å": 4.5, "binding_that_remains_eV": 1.17, "spare_eV": -0.58, "gained_by_changes_of_spin_state_eV": 0.03, "drift_of_the_total_energy_%_of_the_kick": 3.7}, {"kick_eV": 17.73, "outcome": "HfClO(OH)₂ leaves", "after_fs": 261, "steps_calculated": 180, "highest_rise_of_the_group's_centre_Å": 4.55, "kinetic_energy_along_the_normal_eV": 1.51, "binding_that_remains_eV": 1.21, "spare_eV": 0.16, "gained_by_changes_of_spin_state_eV": 0.02, "drift_of_the_total_energy_%_of_the_kick": 2.8}, {"kick_eV": 18.22, "outcome": "HfClO(OH)₂ leaves", "after_fs": 267, "steps_calculated": 185, "highest_rise_of_the_group's_centre_Å": 4.84, "kinetic_energy_along_the_normal_eV": 2.01, "binding_that_remains_eV": 0.87, "spare_eV": 1.02, "gained_by_changes_of_spin_state_eV": 0.01, "drift_of_the_total_energy_%_of_the_kick": 2.3}, {"kick_eV": 20.37, "outcome": "HfClO(OH)₂ leaves", "after_fs": 231, "steps_calculated": 166, "highest_rise_of_the_group's_centre_Å": 5.13, "kinetic_energy_along_the_normal_eV": 3.76, "binding_that_remains_eV": 0.56, "spare_eV": 3.08, "gained_by_changes_of_spin_state_eV": 0.03, "drift_of_the_total_energy_%_of_the_kick": 1.8}, {"kick_eV": 28.66, "outcome": "HfClO(OH)₂ leaves", "after_fs": 177, "steps_calculated": 153, "highest_rise_of_the_group's_centre_Å": 5.52, "kinetic_energy_along_the_normal_eV": 9.65, "binding_that_remains_eV": 0.41, "spare_eV": 9.05, "gained_by_changes_of_spin_state_eV": 0.04, "drift_of_the_total_energy_%_of_the_kick": 1.5}], "the_slowest_flight_that_left": {"about": "In r²SCAN, after the kick of 17.73 eV. The rise, the kinetic energy and the pull are along the normal, for the centre of mass of the kicked atoms with any ligands that hung on them, less any that have broken away. Their moment is that within the PAW spheres, which hold only part of it.", "columns": ["fs", "rise_Å", "kinetic_energy_eV", "the_cell's_potential_energy_eV", "pull_back_eV_per_Å", "moment_μB"], "rows": [[13.3, 0.52, 15.86, 1.6, 5.99, 0.0], [26.8, 1.0, 12.42, 4.24, 8.02, 0.0], [43.3, 1.51, 8.2, 7.29, 8.45, 0.0], [65.8, 2.03, 4.38, 9.65, 5.41, 0.0], [93.8, 2.51, 2.62, 10.88, 2.39, 0.0], [128.94, 3.0, 1.98, 12.72, -0.88, 0.0], [164.61, 3.51, 2.4, 12.17, 0.3, 0.0], [202.11, 4.0, 1.45, 13.25, 1.01, 0.0], [255.57, 4.5, 0.85, 12.81, -1.43, 0.01]], "hardest_pull_eV_per_Å": 8.57, "at_a_rise_of_Å": 1.38, "as_HfClO(OH)₂_comes_clear": {"angle_from_the_normal_deg": 27, "kinetic_energy_of_its_sideways_motion_eV": 0.41, "kinetic_energy_of_its_rotation_and_vibration_eV": 0.7, "kinetic_energy_of_the_slab_eV": 2.79, "largest_move_of_an_atom_of_the_slab_Å": 0.66}}, "tests_of_the_method": {"The frozen removal energy in r²SCAN on a shifted 2×2 mesh": {"eV": 20.25, "difference_eV": -0.01, "difference_%": 0.0}}, "structure": {"about": "In Å, with atoms counted from 0.", "cell": [[11.045, 0.0, 0.0], [-0.301, 10.819, 0.0], [0.0, 0.0, 27.3]], "symbols": ["O", "O", "O", "Hf", "Hf", "O", "O", "O", "Hf", "O", "Hf", "Hf", "O", "O", "O", "O", "O", "Hf", "O", "Hf", "Hf", "O", "O", "O", "O", "O", "O", "Hf", "O", "O", "Hf", "O", "Hf", "Hf", "O", "Hf", "O", "O", "O", "Hf", "O", "H", "H", "O", "H", "H", "O", "H", "H", "O", "Hf", "O", "O", "O", "O", "O", "Hf", "Hf", "O", "O", "Hf", "O", "O", "Hf", "O", "O", "O", "O", "Hf", "O", "Hf", "O", "Hf", "O", "O", "O", "O", "Hf", "Hf", "Hf", "Hf", "O", "O", "O", "Hf", "O", "O", "Hf", "O", "Cl", "O", "O", "O", "O", "H", "H", "H", "Cl", "Cl", "Cl", "H"], "positions": [[4.261, 1.958, 4.916], [9.528, 8.735, 4.066], [10.165, 4.413, 4.75], [1.026, 4.792, 4.981], [-0.088, 9.996, 4.558], [4.146, 7.474, 2.655], [6.901, 8.256, 4.61], [1.971, 3.436, 3.627], [3.057, 7.979, 4.209], [5.046, 4.194, 6.951], [2.333, 1.742, 4.914], [5.618, 2.347, 6.356], [9.872, 0.572, 5.287], [7.57, 2.533, 5.751], [1.544, 9.102, 3.87], [0.983, 5.385, 6.872], [2.018, 6.307, 4.3], [8.725, 8.243, 5.782], [9.403, 6.454, 6.39], [8.717, 4.309, 6.109], [5.617, 9.168, 6.042], [10.53, 9.066, 6.431], [4.279, 2.08, 8.061], [5.564, 0.263, 6.567], [1.72, 0.124, 5.932], [3.958, 7.954, 6.117], [6.887, 7.56, 6.973], [8.797, 1.012, 6.78], [7.66, 9.826, 6.836], [9.74, 2.813, 7.216], [-0.152, 6.857, 7.828], [7.726, 4.499, 7.956], [0.732, 10.249, 7.7], [0.517, 3.438, 7.92], [1.548, 3.061, 6.13], [6.206, 5.764, 7.69], [1.466, 8.172, 7.661], [6.846, 1.814, 8.203], [5.192, 9.052, 8.168], [3.387, 7.977, 8.179], [6.962, 5.309, 5.578], [6.879, 6.044, 4.958], [6.892, 8.544, 3.691], [1.034, 0.885, 3.479], [0.503, 1.544, 3.021], [2.618, 3.776, 3.006], [4.565, 9.685, 4.312], [4.377, 10.627, 4.22], [3.936, 6.808, 2.0], [4.172, 6.153, 8.348], [4.034, 3.969, 8.833], [9.362, 8.091, 8.776], [9.952, 0.177, 8.269], [10.297, 5.084, 8.631], [5.813, 4.35, 9.604], [2.808, 10.218, 8.564], [5.185, 0.342, 8.65], [7.336, 8.7, 8.736], [0.968, 1.467, 8.311], [3.819, 2.811, 10.613], [7.43, 3.176, 9.574], [-0.044, 3.142, 10.086], [0.394, 6.922, 9.957], [4.455, 5.165, 12.935], [6.747, 6.86, 9.403], [0.444, 9.84, 9.721], [4.463, 0.206, 10.588], [6.687, 10.446, 9.527], [10.771, 1.057, 9.986], [8.314, 4.69, 10.805], [10.318, 5.118, 10.609], [8.84, 1.753, 10.267], [2.312, 10.163, 10.622], [2.059, 4.051, 9.188], [6.495, 1.883, 10.99], [7.872, 8.637, 10.866], [2.975, 8.157, 10.222], [10.046, 8.551, 10.673], [7.468, 6.538, 11.214], [7.893, 0.224, 11.147], [4.751, 1.755, 11.945], [1.667, 1.153, 10.882], [9.559, 10.466, 11.288], [0.942, 5.058, 11.71], [1.847, 3.221, 11.163], [9.479, 6.797, 11.614], [3.479, 5.354, 11.191], [2.06, 6.739, 11.339], [6.081, 6.161, 12.511], [11.137, 2.515, 12.964], [5.632, 3.416, 12.956], [11.985, 8.613, 11.957], [3.021, 6.831, 13.154], [3.145, 3.189, 12.934], [2.691, 2.975, 13.765], [6.591, 3.505, 12.884], [11.95, 8.921, 12.874], [6.724, 0.078, 13.302], [3.297, -0.076, 13.173], [4.214, 5.187, 15.331], [2.912, 7.225, 14.026]], "held_atoms": [0, 1, 2, 3, 4, 5, 6, 7, 8, 9, 10, 11, 12, 13, 14, 15, 16, 17, 18, 19, 20, 21, 22, 23, 24, 25, 26, 27, 28, 29, 30, 31, 32, 33, 34, 35, 36, 37, 38, 39, 40, 41, 42, 43, 44, 45, 46, 47, 48], "kicked_atoms": [63, 99], "direction_of_the_kick": [0, 0, 1], "moves_of_over_0.2_Å_by_the_end_of_the_trial_at_17.73_eV": {"O 62": [0.08, -0.18, -0.12], "Hf 63": [0.91, -0.41, 4.54], "O 74": [-0.04, 0.19, 0.2], "O 76": [-0.2, 0.11, -0.07], "Hf 78": [0.22, 0.06, -0.14], "Hf 79": [-0.03, 0.27, 0.12], "Hf 84": [0.15, 0.19, 0.02], "O 85": [0.12, 0.0, -0.18], "O 86": [-0.25, 0.21, -0.31], "Hf 87": [-0.21, 0.06, -0.14], "O 88": [0.21, -0.53, 3.6], "Cl 89": [-0.59, -0.07, -0.29], "O 90": [0.6, -0.4, 4.99], "O 91": [-0.21, 0.02, 0.09], "O 92": [0.55, -2.51, 3.87], "O 93": [-0.11, -0.41, -0.14], "H 94": [-0.12, -0.52, -0.17], "H 95": [-0.61, -0.44, 6.0], "H 96": [-0.19, 0.13, 0.05], "Cl 97": [-0.28, 0.11, 0.1], "Cl 98": [0.05, -0.36, -0.11], "Cl 99": [1.05, -0.21, 4.59], "H 100": [-0.12, -2.66, 3.5]}}, "run_times": ["r²SCAN relaxation in VASP (101 atoms): 670 s on 32 vCPUs (AMD EPYC).", "single point in VASP (r²SCAN), 9 runs (94 to 101 atoms): 161 to 1,928 s each on 32 vCPUs (AMD EPYC, Intel Xeon).", "single points of a free atom or molecule in VASP, in several spin states (r²SCAN), 6 runs (2 to 7 atoms): 224 to 453 s each on 16 vCPUs (AMD EPYC, Intel Xeon).", "a leg of a r²SCAN trajectory in VASP, 20 runs (101 atoms): 898 to 5,356 s each on 32 vCPUs (AMD EPYC, Intel Xeon).", "single points in VASP (r²SCAN, r²SCAN+rVV10, PBEsol, RPBE), 2 runs (99 to 101 atoms): 111 to 1,263 s each on 32 vCPUs (AMD EPYC, Intel Xeon).", "single points of a free atom or molecule in VASP, in several spin states (r²SCAN, r²SCAN+rVV10, PBEsol, RPBE) (2 atoms): 256 s on 16 vCPUs (AMD EPYC).", "r²SCAN single point in VASP, with Bader's charges by critic2 (101 atoms): 164 s on 32 vCPUs (Intel Xeon).", "single points in VASP (r²SCAN, HSE06), 2 runs (99 to 101 atoms): 708 to 6,437 s each on 32 vCPUs (AMD EPYC).", "single points of a free atom or molecule in VASP, in several spin states (r²SCAN, HSE06) (2 atoms): 284 s on 16 vCPUs (AMD EPYC)."]}